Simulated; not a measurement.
{"formula": "Mo3S4", "space_group": "R-3", "property": "lattice thermal conductivity", "of": {"temperature_K": 300}, "method": {"name": "the phonons' Boltzmann equation with three-phonon, four-phonon and isotope scattering but none by electrons, and wave-like tunnelling between branches, on forces from r²SCAN", "program": "The DFT code, phono3py 4.13 and FourPhonon 1.3, with our own scripts for the force constants", "known_error": "In our test on six metals, against the lattice's part in published calculations that have the electrons' scattering, three came within 15% and three were about 2 to 4 times too high, and four carbides and nitrides that we checked for their high values were 4 to 9 times too high."}, "notes": ["The conductivity is a mean over directions, for the perfect lattice as it is at 0 K, whether or not that survives to this temperature.", "The force constants were fitted to the forces in 100 randomly displaced supercells, without the long-range forces of Born charges, which need a gap.", "In r²SCAN the crystal has no gap, or one of under 0.1 eV. Heat that electrons carry, which is most of a good metal's, is left out, and so is their scattering of phonons. In our test, InAs, InSb and black phosphorus, whose calculated gaps are under 0.1 eV, came within 13% of their measured conductivities. Cu, TiC and θ-TaN came within 15% of the lattice's part in published calculations that have that scattering, but W was 4 times as high. Al was about 2 to 3.5 times as high as published even without it. TiN, HfN, TaC and NbC, which were checked for their high values, were 4 to 9 times as high as published lattice parts.", "The strongest bonds set the cubic forces' share, which says little of a loosely held atom.", "The carriers' medians are weighted by the heat that each mode carries, and that of the free path needn't be the product of the other two. These medians follow whichever modes still carry the heat, so more scattering can raise them.", "Branches are counted from the lowest at each wavevector.", "The phonons' mesh has 735 wavevectors, and a listed mode's share of the heat is that of all its equivalent wavevectors together. The modes nearest Γ also stand for the longer waves that the mesh misses, so their shares, and those of the lowest frequencies, depend on the mesh.", "Tunnelling between branches is in the conductivity, and is left out of the shares of the heat and of the medians. Tunnelling isn't calculated again for any figure in grains, with one isotope or without four-phonon scattering.", "The grains' walls are taken to scatter every phonon.", "The heat capacity and the diffusivity too are the vibrations' alone.", "The supercells' electrons are smeared by 0.2 eV, which weakens any anomaly that comes from the Fermi surface.", "Wavevectors q are in the reciprocal axes of the conventional cell."], "caution": "Some of these results are doubtful; see the notes after them.", "values": {"conductivity_W_per_m_K": 5.6, "conductivity_by_axis_W_per_m_K": {"a": 5.6, "b": 5.6, "c": 5.7}, "isotopically_pure_conductivity_W_per_m_K": 5.7, "conductivity_in_100_nm_grains_W_per_m_K": 3.5, "lattice_thermal_diffusivity_mm2_per_s": 3.0, "isochoric_heat_capacity_MJ_per_m3_K": 1.88, "heat_carriers": {"median_free_path_nm": 47, "median_speed_km_per_s": 2.6, "median_lifetime_ps": 16, "percent_of_heat_capacity_that_carries_half_the_heat": 1.2}, "frequency_below_which_heat_is_carried_cm-1": {"50%": 48, "90%": 114}, "percent_of_heat_by_frequency_cm-1": {"0 to 20": 12, "20 to 40": 26, "40 to 60": 26, "60 to 80": 17, "80 to 100": 6, "100 to 120": 4, "120 to 140": 3, "140 to 160": 1, "over 160": 5}, "percent_of_heat_by_branch": {"1": 32, "2": 29, "3": 24, "4": 2, "5": 2, "6": 1, "7 to 42": 8}, "modes_that_carry_the_most_heat": [{"branch": 3, "at": "q = (1/7, 0, 0)", "equivalent_wavevectors": 6, "frequency_cm-1": 28, "speed_km_per_s": 4.7, "lifetime_ps": 48, "percent_of_heat": 4.2}, {"branch": 1, "at": "q = (1/7, 0, 0)", "equivalent_wavevectors": 6, "frequency_cm-1": 14, "speed_km_per_s": 2.9, "lifetime_ps": 120, "percent_of_heat": 4.1}, {"branch": 2, "at": "q = (1/7, 0, 0)", "equivalent_wavevectors": 6, "frequency_cm-1": 16, "speed_km_per_s": 3.2, "lifetime_ps": 65, "percent_of_heat": 2.7}, {"branch": 1, "at": "q = (0, 1/7, 1/5)", "equivalent_wavevectors": 6, "frequency_cm-1": 20, "speed_km_per_s": 2.5, "lifetime_ps": 110, "percent_of_heat": 2.5}, {"branch": 2, "at": "q = (1/7, 0, 1/5)", "equivalent_wavevectors": 6, "frequency_cm-1": 20, "speed_km_per_s": 2.6, "lifetime_ps": 100, "percent_of_heat": 2.5}, {"branch": 3, "at": "q = (0, 1/7, 1/5)", "equivalent_wavevectors": 6, "frequency_cm-1": 38, "speed_km_per_s": 4.3, "lifetime_ps": 34, "percent_of_heat": 2.3}, {"branch": 3, "at": "q = (0, 0, 1/5)", "equivalent_wavevectors": 2, "frequency_cm-1": 28, "speed_km_per_s": 4.5, "lifetime_ps": 52, "percent_of_heat": 1.6}, {"branch": 1, "at": "q = (1/7, 0, 1/5)", "equivalent_wavevectors": 6, "frequency_cm-1": 17, "speed_km_per_s": 2.1, "lifetime_ps": 97, "percent_of_heat": 1.6}], "heat_capacity_weighted_anharmonic_linewidth_percent_of_frequency": 0.91, "cubic_forces_at_classical_thermal_displacements_percent_of_harmonic": 17, "four_phonon_percent_of_heat_carrying_phonons_scattering": 2, "tunnelling_percent_of_conductivity": 2}, "structure": {"cell": {"a": 9.243, "c": 10.955}, "sites": [["Mo", "18f", 0.0137, 0.1743, 0.3896], ["S", "6c", 0, 0, 0.2206], ["S", "18f", 0.019, 0.3785, 0.2476]], "relaxed_in": "r²SCAN", "starting_structure": "a measured one from the Crystallography Open Database"}, "ground_state": {"method": "r²SCAN", "program": "dft", "energy_above_hull_meV_per_atom": 51, "magnetic_order": "none"}, "notes_on_the_results": {"notes": ["Its phonons live so long that scattering by electrons, which is left out, may well dominate. So the conductivity may be several times too high, and fall too fast with temperature.", "The conductivity would be 2% higher without four-phonon scattering, and 1% lower in the relaxation-time approximation.", "Our own correction for the longest sound waves, which phono3py's mesh samples poorly, gives 11% of the conductivity.", "A separate calculation of its harmonic spectrum, by frozen waves, found no imaginary mode at its own wavevectors.", "The remaining notes are on the crystal's structure and ground state.", "Only estimates put some other structures of this formula higher, so one may still be lower. They rest on stored DFT results in the DFT code's r²SCAN+rVV10, shifted by a fit to the scale of the DFT code's r²SCAN. Only the shift depends on structures that a learned potential relaxed."]}, "run_times": {"this_property": ["Drawing of randomly displaced supercells: 2 s on 4 vCPUs (AMD EPYC).", "r²SCAN single point, 104 runs: from 14 s (42 atoms, 24 k-points) to 1.7 min (70 atoms, 24 k-points) on 16 vCPUs, summing to 63 min.", "phono3py and FourPhonon, phonon Boltzmann transport with three-phonon scattering and randomly sampled four-phonon processes, after a fit of force constants to given forces (14 atoms, 735 three-phonon q-points): 6.0 min on 16 vCPUs (AMD EPYC).", "Together these used 18 vCPU-hours."]}}